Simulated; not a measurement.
{"formula": "Pb0.364Mg0.636S", "space_group": "Fm-3m", "property": "random alloy", "of": {"alloy": "Pb1-xMgxS", "x": 0.636}, "method": {"name": "r²SCAN+rVV10 on a special quasirandom cell of 110 atoms, at 0 K and without the entropy of mixing; the gap is HSE06's without spin–orbit coupling, self-consistent on one k-point, plus what a dense mesh adds in the end members, and with degenerate band edges averaged", "program": "The DFT code, and icet 4.0 for the arrangement", "known_error": "In our tests on 56 compounds of Tl, Pb or Bi, HSE06 without spin–orbit coupling missed the measured gap by 0.5 eV on average, and was usually too wide."}, "notes": ["That figure is of the gap at L, which is 0.80 eV in PbS and 6.24 in MgS.", "The distances are means over each shared site's 6 nearest atoms.", "The formation energy is relative to hcp Mg, fcc Pb and orthorhombic S₈."], "caution": "Some of these results are doubtful; see the notes after them.", "values": {"band_gap_eV": 2.32, "band_gap_with_spin_orbit_eV": 1.95, "gap_type": null, "bowing_at_this_x_eV": null, "end_members_gaps_in_this_structure_eV": {"PbS": 0.8, "MgS": 3.82}, "mixing_energy_meV_per_atom": 90.0, "interaction_parameter_eV_per_shared_site": 0.778, "formation_energy_eV_per_atom": -1.235, "density_g_per_cm3": 4.88, "volume_Å3_per_atom": 20.91, "volume_above_vegards_law_percent": 2.6, "mean_nearest_neighbour_distances_Å": {"Pb–S": 2.9, "Mg–S": 2.69}}, "structure": {"cell": {"a": 5.51}, "sites": [[{"Pb": 0.364, "Mg": 0.636}, "4a", 0, 0, 0], ["S", "4b", 0.5, 0.5, 0.5]], "relaxed_in": "r²SCAN+rVV10", "starting_structure": "one between the relaxed PbS and MgS, both begun in the structure of PbS, which is a measured one from the Crystallography Open Database"}, "ground_state": {"method": "r²SCAN+rVV10", "program": "dft", "energy_above_hull_meV_per_atom": 90}, "notes_on_the_results": {"notes": ["The valence top has only 3% of its weight at L, unlike an end member's, so the gap counts as neither direct nor indirect. It may be narrower in a larger cell.", "The gap with spin–orbit coupling is HSE06's, less the 0.37 eV that the coupling takes from r²SCAN+rVV10's gap in this cell.", "The bowing has no value, since a band edge is unlike the end members'. Taken as they stand, the gaps would give 8.36 eV.", "The structure is the supercell's average, in PbS's symmetry, and the atoms lie up to 0.57 Å from its sites. A learned potential took the relaxation's first steps, and DFT finished it."]}, "run_times": {"this_property": ["r²SCAN+rVV10 single point, 3 runs (2 atoms): from 3 s (6×6×6 k-mesh) to 8 s (440 k-points) on 4 vCPUs, summing to 16 s.", "r²SCAN+rVV10 relaxation, 2 runs (2 atoms): 5 s (7×7×7 k-mesh, 5 steps) and 5 s (9×9×9 k-mesh, 4 steps) on 4 vCPUs (Intel Xeon 6975P-C).", "r²SCAN+rVV10 single point with band energies, 3 runs (2 atoms): from 3 s (432 k-points, bands at 12 k-points) to 9 s (432 k-points, bands at 97 k-points) on 4 vCPUs, summing to 18 s.", "r²SCAN+rVV10+SOC single point with band energies, 3 runs (2 atoms): from 3 s (6×6×6 k-mesh, bands at 7 k-points) to 7 s (55 k-points, bands at 3 k-points) on 4 vCPUs, summing to 16 s.", "The learned potential PET-MAD, first guess at the structure, which DFT may not use (2 atoms): 11 s on 4 vCPUs (AMD EPYC).", "r²SCAN+rVV10 single point, 4 runs (2 atoms): from 5 s (10×10×10 k-mesh) to 10 s (440 k-points) on 4 vCPUs (Intel Xeon), summing to 27 s.", "r²SCAN+rVV10 relaxation, 3 runs (2 atoms): from 4 s (6×6×6 k-mesh, 2 steps) to 9 s (5×5×5 k-mesh, 5 steps) on 4 vCPUs (Intel Xeon), summing to 22 s.", "r²SCAN+rVV10 relaxation (110 atoms, 2×2×2 k-mesh, 5 steps): 3.2 min on 16 vCPUs (Intel Xeon).", "r²SCAN+rVV10 single point with band energies, 4 runs (2 atoms): from 6 s (6×6×6 k-mesh, bands at 18 k-points) to 7 s (6×6×6 k-mesh, bands at 68 k-points) on 4 vCPUs (Intel Xeon), summing to 25 s.", "r²SCAN+rVV10 single point with band energies (110 atoms, 1 k-point, bands at 7 k-points): 37 s on 16 vCPUs (Intel Xeon).", "The learned potential PET-MAD, relaxations of the shaken end members, with the choice of their supercell (110 atoms): 52 s on 4 vCPUs (AMD EPYC).", "HSE06 single point with band energies, 2 runs (2 atoms, bands at 3 k-points): 7 s (55 k-points) and 9 s (7×7×7 k-mesh) on 16 vCPUs (AMD EPYC).", "HSE06 single point with band energies, 2 runs (2 atoms, bands at 3 k-points): 8 s (55 k-points) and 11 s (5×5×5 k-mesh) on 16 vCPUs (Intel Xeon).", "icet and the learned potential PET-MAD, search for a special quasirandom structure, and its relaxation to start DFT from (110 atoms): 76 s on 4 vCPUs (AMD EPYC).", "r²SCAN+rVV10+SOC single point with band energies (2 atoms, 55 k-points, bands at 3 k-points): 9 s on 4 vCPUs (Intel Xeon).", "r²SCAN+rVV10+SOC single point with band energies (110 atoms, 1 k-point, bands at 1 k-point): 2.0 min on 16 vCPUs (Intel Xeon).", "HSE06 single point with unfolded bands (110 atoms, 1 k-point, bands at 2 k-points): 16 min on 32 vCPUs (Intel Xeon).", "Together these used 11 vCPU-hours.", "Of these, the runs added for a random alloy's supercell (methods run: r²SCAN+rVV10, a learned potential, HSE06, r²SCAN+rVV10+SOC) used 11 vCPU-hours.", "A calculation may also rest on runs that weren't added for it.", "Its runs, timed or not, include those on its pure end members."]}}